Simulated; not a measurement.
{"formula": "Gd(NO3)(OH)2", "space_group": "P2_1", "property": "relaxed structure and ground state", "method": {"name": "LDA", "program": "dft", "in_general": "The crystal is relaxed with density functional theory in a plane-wave PAW code, using LDA, the local density approximation, with spin. DFT starts from a learned potential's guess (PET-MAD or PET-OMat) where that lies near the starting structure, and from the starting structure too where the guess goes far. A few collinear magnetic orders are tried wherever a moment survives, and the relaxation keeps the starting symmetry unless such an order lowers it. All this is at 0 K, for perfectly ordered crystals, without zero-point energy, spin–orbit coupling, a Hubbard U or long-range dispersion forces.", "caveats": ["Its PAW files were made for PBE, and in tests two programs' LDA formation energies typically differed by 0.01 eV per atom, and by 0.02 in oxides."]}, "values": {"volume_Å3_per_atom": 9.24, "density_g_per_cm3": 5.06, "formation_energy_eV_per_atom": -1.85, "band_gap_eV": 3.37, "least_direct_gap_eV": 3.39, "magnetic_order": "antiferromagnetic", "net_spin_moment_μB_per_formula_unit": 0.0, "largest_atomic_spin_moment_μB": 6.8}, "structure": {"cell": {"a": 6.141, "b": 3.656, "c": 7.466, "beta": 97.12}, "sites": [["Gd", "2a", 0.2362, 0, 0.4071], ["N", "2a", 0.2813, 0.3852, 0.0642], ["H", "2a", 0.0995, 0.9923, 0.771], ["H", "2a", 0.3333, 0.4761, 0.6983], ["O", "2a", 0.0236, 0.0037, 0.6472], ["O", "2a", 0.1559, 0.1178, 0.0682], ["O", "2a", 0.3172, 0.5298, 0.924], ["O", "2a", 0.3726, 0.5025, 0.2143], ["O", "2a", 0.3768, 0.4949, 0.5759]], "relaxed_in": "LDA", "starting_structure": "a measured one from the Crystallography Open Database", "before_relaxation": {"space_group": "P2_1", "cell": {"a": 6.355, "b": 3.723, "c": 7.749, "beta": 96.92}, "sites": [["Gd", "2a", 0.2369, 0, 0.4086], ["N", "2a", 0.2769, 0.3697, 0.0728], ["H", "2a", 0.0838, 0.9987, 0.7533], ["H", "2a", 0.3261, 0.4976, 0.6797], ["O", "2a", 0.02, 0.0097, 0.6403], ["O", "2a", 0.1529, 0.1111, 0.0842], ["O", "2a", 0.3104, 0.5017, 0.9319], ["O", "2a", 0.371, 0.4787, 0.2138], ["O", "2a", 0.3785, 0.5037, 0.5749]]}}, "measured": ["Measured at an unlisted temperature: a = 6.355 Å, b = 3.723 Å, c = 7.749 Å and β = 96.92° (Song et al., Chemistry of Materials, 2017; COD 4002700). The relaxed volume is 8.6% smaller. In the measured cell, the relaxed fractional coordinates put every atom but H within 0.13 Å of its measured place, and every H within 0.19 Å. A measured place of H is often rough, above all where it was found with X-rays, which hardly see H and put it too near the atom that it is bonded to."], "notes_on_the_results": {"notes": ["Relaxed Gd(NO₃)(OH)₂: space group P2_1, 18 atoms in the primitive cell, 9.24 Å³ per atom, 5.06 g/cm³", "Neighbours: Gd has 9 O at 2.31 to 2.55 Å. N has 3 O (1 at 1.22, 1 at 1.25 and 1 at 1.26 Å). H1 has 1 O at 0.98 Å, and faces 1 O at 2.25 Å (O–H···O 156°). H2 has 1 O at 0.99 Å, and faces 1 O at 1.71 Å (O–H···O 164°). O1 and O5 have 1 H at 0.98 to 0.99 Å and 3 Gd at 2.31 to 2.44 Å. O2 has 1 N at 1.25 Å and 1 Gd at 2.55 Å. O3 has 1 N at 1.22 Å. O4 has 1 N at 1.26 Å and 2 Gd at 2.53 and 2.54 Å. The shortest Gd–Gd distance is 3.66 Å.", "The strongest bonds, judged by their lengths, form layers, and the shortest contact between those is H–O at 1.71 Å. Between atoms other than H it is O–O at 2.67 Å.", "DFT ends in this structure both from the starting structure and from a learned potential's guess.", "Formation energy: −1.850 eV per atom, from hcp Gd (space group P6_3/mmc, antiferromagnetic in LDA, unlike the real metal), N₂ molecules, H₂ molecules and O₂ molecules.", "Magnetism: antiferromagnetic, with no net moment. Spins are opposed in all of the Gd–Gd pairs at 3.66 Å and in half at 3.83 Å. The spins form (011) layers 1.0 to 2.2 Å apart, two up and two down. The moments within atomic spheres, whose radii are about 0.4 of each atom's shortest bond and so grow with it, are Gd ±6.80 μB.", "This is the lowest state found from 12 collinear starts. On the structure relaxed from parallel spins, rougher runs with fewer k-points give the states these energies in meV per Gd, by the share of Gd–Gd pairs that are opposed: this order (all at 3.66 Å, half at 3.83 Å, none at 6.14 Å, half at 6.66 Å and 3/4 at 7.46 Å), −2.3; all at 3.66 Å, half at 3.83 Å, none at 6.14 Å, half at 6.66 Å and 1/4 at 7.46 Å, −2.3; all at 3.66 Å, half at 3.83 Å, all at 6.14 Å, half at 6.66 Å and 1/4 at 7.46 Å, −2.2; all at 3.66 Å, half at 3.83 Å, all at 6.14 Å, half at 6.66 Å and 3/4 at 7.46 Å, −2.2; parallel, 0. With each relaxed and with the full k-points, this state lies 2.3 meV per Gd below parallel spins. The list leaves out further states, from −1.8 up.", "Band gap (LDA): 3.37 eV, indirect. The least direct gap is 3.39 eV. That is in the zone of the magnetic cell, which is twice as large as the crystal's primitive cell and folds its bands."]}, "run_times": {"this_calculation": ["LDA single point, 13 runs (spin-polarised): from 8 s (18 atoms, 48 k-points, light settings) to 19 s (36 atoms, 24 k-points, light settings) on 4 vCPUs (AMD EPYC), summing to 3.1 min.", "LDA single point, 4 runs (36 atoms, spin-polarised, light settings): from 6 s to 8 s (both of those: 24 k-points) on 16 vCPUs, summing to 29 s.", "LDA relaxation, 5 runs (spin-polarised): from 12 s (18 atoms, 60 k-points, 10 steps) to 71 s (36 atoms, 120 k-points, 4 steps) on 16 vCPUs, summing to 2.1 min.", "LDA single point with band energies, 3 runs (36 atoms, 120 k-points, spin-polarised): from 46 s (bands at 30 k-points) to 2.0 min (bands at 140 k-points) on 16 vCPUs, summing to 3.6 min.", "Together these used 1.9 vCPU-hours."]}}